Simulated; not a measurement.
{"formula": "Zr15VO32", "space_group": "P1", "property": "infrared spectrum", "method": {"name": "r²SCAN+U (U = 1 eV on V), from the harmonic vibrations at Γ and the Born charges, with those charges from Berry phases, and with the electronic permittivity in HSE06", "program": "dft", "known_error": "In our tests of r²SCAN on 200 measured infrared and Raman lines of 41 crystals, half of the frequencies were within 1.6% and nine in ten within 7%, soft ones worst, but no intensity was compared with a measurement; none of those tests was on a magnet."}, "notes": ["In our tests HSE06's electronic permittivity was 5% below the measured one in MnO, and 7 to 25% below PBEsol+U's in four oxides.", "By symmetry, the optical modes are 141A, seen in both Raman and infrared spectra.", "The lines are at their harmonic, transverse frequencies. Stability away from Γ wasn't calculated. Intensities are areas, averaged over directions and for a mole of the formula as it's written. A relative one has the largest as 100. Only the main shares of the kinetic energy are given.", "The remaining notes are on the crystal's structure and ground state.", "r²SCAN+U can choose the wrong magnetic order, or give one to a crystal that really has none.", "A U can give moments to a compound with one d electron that really has none, as it does the metal SrVO₃, and VO₂, whose ions really pair."], "caution": "Some of these results are doubtful; see the notes after them.", "values": {"infrared_active_lines": 141, "strongest_line_cm-1": 399, "its_intensity_km_per_mol": 4134, "total_intensity_km_per_mol": 61122, "highest_polar_longitudinal_frequency_cm-1": 820, "lines": [{"frequency_cm-1": 86, "symmetry": "A", "relative_intensity": 0, "raman_active": true, "kinetic_energy": "O 73%, Zr 26%"}, {"frequency_cm-1": 94, "symmetry": "A", "relative_intensity": 0, "raman_active": true, "kinetic_energy": "Zr 75%, O 20%"}, {"frequency_cm-1": 97, "symmetry": "A", "relative_intensity": 0, "raman_active": true, "kinetic_energy": "Zr 69%, O 29%"}, {"frequency_cm-1": 100, "symmetry": "A", "relative_intensity": 0, "raman_active": true, "kinetic_energy": "Zr 72%, O 28%"}, {"frequency_cm-1": 116, "symmetry": "A", "relative_intensity": 0, "raman_active": true, "kinetic_energy": "Zr 45%, O 42%"}, {"frequency_cm-1": 123, "symmetry": "A", "relative_intensity": 0, "raman_active": true, "kinetic_energy": "Zr 58%, O 40%"}, {"frequency_cm-1": 126, "symmetry": "A", "relative_intensity": 0, "raman_active": true, "kinetic_energy": "O 57%, Zr 42%"}, {"frequency_cm-1": 128, "symmetry": "A", "relative_intensity": 0, "raman_active": true, "kinetic_energy": "Zr 71%, O 27%"}, {"frequency_cm-1": 129, "symmetry": "A", "relative_intensity": 0, "raman_active": true, "kinetic_energy": "Zr 76%, O 24%"}, {"frequency_cm-1": 135, "symmetry": "A", "relative_intensity": 0, "raman_active": true, "kinetic_energy": "Zr 64%, O 33%"}, {"frequency_cm-1": 135, "symmetry": "A", "relative_intensity": 0, "raman_active": true, "kinetic_energy": "Zr 73%, O 23%"}, {"frequency_cm-1": 139, "symmetry": "A", "relative_intensity": 0, "raman_active": true, "kinetic_energy": "Zr 69%, O 24%"}, {"frequency_cm-1": 143, "symmetry": "A", "relative_intensity": 0, "raman_active": true, "kinetic_energy": "Zr 83%"}, {"frequency_cm-1": 144, "symmetry": "A", "relative_intensity": 0, "raman_active": true, "kinetic_energy": "Zr 84%"}, {"frequency_cm-1": 162, "symmetry": "A", "relative_intensity": 2, "raman_active": true, "kinetic_energy": "Zr 78%, O 18%"}, {"frequency_cm-1": 167, "symmetry": "A", "relative_intensity": 0, "raman_active": true, "kinetic_energy": "Zr 81%"}, {"frequency_cm-1": 169, "symmetry": "A", "relative_intensity": 0, "raman_active": true, "kinetic_energy": "Zr 86%"}, {"frequency_cm-1": 171, "symmetry": "A", "relative_intensity": 3, "raman_active": true, "kinetic_energy": "Zr 74%, O 24%"}, {"frequency_cm-1": 173, "symmetry": "A", "relative_intensity": 0, "raman_active": true, "kinetic_energy": "Zr 92%"}, {"frequency_cm-1": 175, "symmetry": "A", "relative_intensity": 0, "raman_active": true, "kinetic_energy": "Zr 82%"}, {"frequency_cm-1": 177, "symmetry": "A", "relative_intensity": 0, "raman_active": true, "kinetic_energy": "Zr 78%, O 17%"}, {"frequency_cm-1": 182, "symmetry": "A", "relative_intensity": 0, "raman_active": true, "kinetic_energy": "Zr 62%, O 32%"}, {"frequency_cm-1": 184, "symmetry": "A", "relative_intensity": 0, "raman_active": true, "kinetic_energy": "Zr 66%, O 31%"}, {"frequency_cm-1": 190, "symmetry": "A", "relative_intensity": 0, "raman_active": true, "kinetic_energy": "Zr 75%, O 20%"}, {"frequency_cm-1": 191, "symmetry": "A", "relative_intensity": 6, "raman_active": true, "kinetic_energy": "Zr 64%, O 35%"}, {"frequency_cm-1": 195, "symmetry": "A", "relative_intensity": 0, "raman_active": true, "kinetic_energy": "O 67%, Zr 30%"}, {"frequency_cm-1": 203, "symmetry": "A", "relative_intensity": 12, "raman_active": true, "kinetic_energy": "O 69%, Zr 29%"}, {"frequency_cm-1": 206, "symmetry": "A", "relative_intensity": 11, "raman_active": true, "kinetic_energy": "Zr 49%, O 49%"}, {"frequency_cm-1": 208, "symmetry": "A", "relative_intensity": 0, "raman_active": true, "kinetic_energy": "Zr 63%, O 34%"}, {"frequency_cm-1": 216, "symmetry": "A", "relative_intensity": 2, "raman_active": true, "kinetic_energy": "Zr 66%, O 34%"}, {"frequency_cm-1": 218, "symmetry": "A", "relative_intensity": 5, "raman_active": true, "kinetic_energy": "O 49%, Zr 44%"}, {"frequency_cm-1": 224, "symmetry": "A", "relative_intensity": 5, "raman_active": true, "kinetic_energy": "Zr 57%, O 42%"}, {"frequency_cm-1": 227, "symmetry": "A", "relative_intensity": 4, "raman_active": true, "kinetic_energy": "Zr 64%, O 34%"}, {"frequency_cm-1": 230, "symmetry": "A", "relative_intensity": 1, "raman_active": true, "kinetic_energy": "Zr 63%, O 36%"}, {"frequency_cm-1": 233, "symmetry": "A", "relative_intensity": 15, "raman_active": true, "kinetic_energy": "Zr 50%, O 49%"}, {"frequency_cm-1": 236, "symmetry": "A", "relative_intensity": 10, "raman_active": true, "kinetic_energy": "Zr 67%, O 31%"}, {"frequency_cm-1": 237, "symmetry": "A", "relative_intensity": 2, "raman_active": true, "kinetic_energy": "Zr 64%, O 34%"}, {"frequency_cm-1": 238, "symmetry": "A", "relative_intensity": 8, "raman_active": true, "kinetic_energy": "Zr 71%, O 28%"}, {"frequency_cm-1": 243, "symmetry": "A", "relative_intensity": 12, "raman_active": true, "kinetic_energy": "Zr 58%, O 41%"}, {"frequency_cm-1": 246, "symmetry": "A", "relative_intensity": 7, "raman_active": true, "kinetic_energy": "Zr 51%, O 49%"}, {"frequency_cm-1": 251, "symmetry": "A", "relative_intensity": 13, "raman_active": true, "kinetic_energy": "O 68%, Zr 32%"}, {"frequency_cm-1": 252, "symmetry": "A", "relative_intensity": 2, "raman_active": true, "kinetic_energy": "Zr 56%, O 43%"}, {"frequency_cm-1": 253, "symmetry": "A", "relative_intensity": 3, "raman_active": true, "kinetic_energy": "O 61%, Zr 33%"}, {"frequency_cm-1": 262, "symmetry": "A", "relative_intensity": 6, "raman_active": true, "kinetic_energy": "Zr 45%, O 43%"}, {"frequency_cm-1": 262, "symmetry": "A", "relative_intensity": 2, "raman_active": true, "kinetic_energy": "Zr 55%, O 44%"}, {"frequency_cm-1": 268, "symmetry": "A", "relative_intensity": 0, "raman_active": true, "kinetic_energy": "Zr 81%, O 18%"}, {"frequency_cm-1": 270, "symmetry": "A", "relative_intensity": 7, "raman_active": true, "kinetic_energy": "O 51%, Zr 49%"}, {"frequency_cm-1": 274, "symmetry": "A", "relative_intensity": 1, "raman_active": true, "kinetic_energy": "Zr 61%, O 37%"}, {"frequency_cm-1": 276, "symmetry": "A", "relative_intensity": 3, "raman_active": true, "kinetic_energy": "Zr 69%, O 30%"}, {"frequency_cm-1": 284, "symmetry": "A", "relative_intensity": 3, "raman_active": true, "kinetic_energy": "Zr 55%, O 44%"}, {"frequency_cm-1": 287, "symmetry": "A", "relative_intensity": 9, "raman_active": true, "kinetic_energy": "Zr 50%, O 47%"}, {"frequency_cm-1": 290, "symmetry": "A", "relative_intensity": 2, "raman_active": true, "kinetic_energy": "Zr 60%, O 38%"}, {"frequency_cm-1": 293, "symmetry": "A", "relative_intensity": 0, "raman_active": true, "kinetic_energy": "O 53%, Zr 38%"}, {"frequency_cm-1": 298, "symmetry": "A", "relative_intensity": 13, "raman_active": true, "kinetic_energy": "O 58%, Zr 40%"}, {"frequency_cm-1": 300, "symmetry": "A", "relative_intensity": 0, "raman_active": true, "kinetic_energy": "O 61%, Zr 37%"}, {"frequency_cm-1": 303, "symmetry": "A", "relative_intensity": 5, "raman_active": true, "kinetic_energy": "O 50%, Zr 46%"}, {"frequency_cm-1": 305, "symmetry": "A", "relative_intensity": 1, "raman_active": true, "kinetic_energy": "O 52%, Zr 45%"}, {"frequency_cm-1": 309, "symmetry": "A", "relative_intensity": 30, "raman_active": true, "kinetic_energy": "O 74%, Zr 24%"}, {"frequency_cm-1": 310, "symmetry": "A", "relative_intensity": 10, "raman_active": true, "kinetic_energy": "O 71%, Zr 28%"}, {"frequency_cm-1": 314, "symmetry": "A", "relative_intensity": 5, "raman_active": true, "kinetic_energy": "O 63%, Zr 35%"}, {"frequency_cm-1": 318, "symmetry": "A", "relative_intensity": 68, "raman_active": true, "kinetic_energy": "O 66%, Zr 33%"}, {"frequency_cm-1": 321, "symmetry": "A", "relative_intensity": 78, "raman_active": true, "kinetic_energy": "O 74%, Zr 25%"}, {"frequency_cm-1": 322, "symmetry": "A", "relative_intensity": 40, "raman_active": true, "kinetic_energy": "O 69%, Zr 28%"}, {"frequency_cm-1": 324, "symmetry": "A", "relative_intensity": 5, "raman_active": true, "kinetic_energy": "O 70%, Zr 27%"}, {"frequency_cm-1": 326, "symmetry": "A", "relative_intensity": 23, "raman_active": true, "kinetic_energy": "O 74%, Zr 25%"}, {"frequency_cm-1": 330, "symmetry": "A", "relative_intensity": 24, "raman_active": true, "kinetic_energy": "Zr 51%, O 47%"}, {"frequency_cm-1": 331, "symmetry": "A", "relative_intensity": 12, "raman_active": true, "kinetic_energy": "O 72%, Zr 27%"}, {"frequency_cm-1": 335, "symmetry": "A", "relative_intensity": 24, "raman_active": true, "kinetic_energy": "O 57%, Zr 42%"}, {"frequency_cm-1": 335, "symmetry": "A", "relative_intensity": 69, "raman_active": true, "kinetic_energy": "O 67%, Zr 29%"}, {"frequency_cm-1": 338, "symmetry": "A", "relative_intensity": 46, "raman_active": true, "kinetic_energy": "O 66%, Zr 30%"}, {"frequency_cm-1": 340, "symmetry": "A", "relative_intensity": 23, "raman_active": true, "kinetic_energy": "O 59%, Zr 25%, V 17%"}, {"frequency_cm-1": 349, "symmetry": "A", "relative_intensity": 100, "raman_active": true, "kinetic_energy": "O 72%, Zr 23%"}, {"frequency_cm-1": 353, "symmetry": "A", "relative_intensity": 19, "raman_active": true, "kinetic_energy": "O 81%, Zr 17%"}, {"frequency_cm-1": 363, "symmetry": "A", "relative_intensity": 6, "raman_active": true, "kinetic_energy": "O 90%"}, {"frequency_cm-1": 366, "symmetry": "A", "relative_intensity": 22, "raman_active": true, "kinetic_energy": "O 88%"}, {"frequency_cm-1": 371, "symmetry": "A", "relative_intensity": 23, "raman_active": true, "kinetic_energy": "O 88%"}, {"frequency_cm-1": 373, "symmetry": "A", "relative_intensity": 6, "raman_active": true, "kinetic_energy": "O 88%"}, {"frequency_cm-1": 380, "symmetry": "A", "relative_intensity": 11, "raman_active": true, "kinetic_energy": "O 77%, Zr 18%"}, {"frequency_cm-1": 383, "symmetry": "A", "relative_intensity": 0, "raman_active": true, "kinetic_energy": "O 77%, Zr 21%"}, {"frequency_cm-1": 385, "symmetry": "A", "relative_intensity": 1, "raman_active": true, "kinetic_energy": "O 83%, Zr 16%"}, {"frequency_cm-1": 396, "symmetry": "A", "relative_intensity": 7, "raman_active": true, "kinetic_energy": "O 86%"}, {"frequency_cm-1": 397, "symmetry": "A", "relative_intensity": 15, "raman_active": true, "kinetic_energy": "O 83%"}, {"frequency_cm-1": 399, "symmetry": "A", "relative_intensity": 100, "raman_active": true, "kinetic_energy": "O 72%, Zr 26%"}, {"frequency_cm-1": 406, "symmetry": "A", "relative_intensity": 43, "raman_active": true, "kinetic_energy": "O 89%"}, {"frequency_cm-1": 410, "symmetry": "A", "relative_intensity": 6, "raman_active": true, "kinetic_energy": "O 82%, Zr 17%"}, {"frequency_cm-1": 411, "symmetry": "A", "relative_intensity": 35, "raman_active": true, "kinetic_energy": "O 83%, Zr 16%"}, {"frequency_cm-1": 419, "symmetry": "A", "relative_intensity": 27, "raman_active": true, "kinetic_energy": "O 85%"}, {"frequency_cm-1": 424, "symmetry": "A", "relative_intensity": 27, "raman_active": true, "kinetic_energy": "O 88%"}, {"frequency_cm-1": 434, "symmetry": "A", "relative_intensity": 2, "raman_active": true, "kinetic_energy": "O 92%"}, {"frequency_cm-1": 440, "symmetry": "A", "relative_intensity": 1, "raman_active": true, "kinetic_energy": "O 95%"}, {"frequency_cm-1": 445, "symmetry": "A", "relative_intensity": 2, "raman_active": true, "kinetic_energy": "O 94%"}, {"frequency_cm-1": 446, "symmetry": "A", "relative_intensity": 6, "raman_active": true, "kinetic_energy": "O 93%"}, {"frequency_cm-1": 448, "symmetry": "A", "relative_intensity": 2, "raman_active": true, "kinetic_energy": "O 95%"}, {"frequency_cm-1": 451, "symmetry": "A", "relative_intensity": 8, "raman_active": true, "kinetic_energy": "O 95%"}, {"frequency_cm-1": 460, "symmetry": "A", "relative_intensity": 12, "raman_active": true, "kinetic_energy": "O 96%"}, {"frequency_cm-1": 461, "symmetry": "A", "relative_intensity": 5, "raman_active": true, "kinetic_energy": "O 96%"}, {"frequency_cm-1": 462, "symmetry": "A", "relative_intensity": 15, "raman_active": true, "kinetic_energy": "O 95%"}, {"frequency_cm-1": 469, "symmetry": "A", "relative_intensity": 15, "raman_active": true, "kinetic_energy": "O 96%"}, {"frequency_cm-1": 471, "symmetry": "A", "relative_intensity": 7, "raman_active": true, "kinetic_energy": "O 95%"}, {"frequency_cm-1": 480, "symmetry": "A", "relative_intensity": 63, "raman_active": true, "kinetic_energy": "O 95%"}, {"frequency_cm-1": 481, "symmetry": "A", "relative_intensity": 41, "raman_active": true, "kinetic_energy": "O 97%"}, {"frequency_cm-1": 487, "symmetry": "A", "relative_intensity": 8, "raman_active": true, "kinetic_energy": "O 98%"}, {"frequency_cm-1": 494, "symmetry": "A", "relative_intensity": 34, "raman_active": true, "kinetic_energy": "O 97%"}, {"frequency_cm-1": 499, "symmetry": "A", "relative_intensity": 3, "raman_active": true, "kinetic_energy": "O 97%"}, {"frequency_cm-1": 501, "symmetry": "A", "relative_intensity": 10, "raman_active": true, "kinetic_energy": "O 98%"}, {"frequency_cm-1": 504, "symmetry": "A", "relative_intensity": 5, "raman_active": true, "kinetic_energy": "O 98%"}, {"frequency_cm-1": 509, "symmetry": "A", "relative_intensity": 4, "raman_active": true, "kinetic_energy": "O 97%"}, {"frequency_cm-1": 515, "symmetry": "A", "relative_intensity": 6, "raman_active": true, "kinetic_energy": "O 97%"}, {"frequency_cm-1": 528, "symmetry": "A", "relative_intensity": 5, "raman_active": true, "kinetic_energy": "O 96%"}, {"frequency_cm-1": 532, "symmetry": "A", "relative_intensity": 1, "raman_active": true, "kinetic_energy": "O 96%"}, {"frequency_cm-1": 539, "symmetry": "A", "relative_intensity": 0, "raman_active": true, "kinetic_energy": "O 96%"}, {"frequency_cm-1": 544, "symmetry": "A", "relative_intensity": 6, "raman_active": true, "kinetic_energy": "O 96%"}, {"frequency_cm-1": 549, "symmetry": "A", "relative_intensity": 0, "raman_active": true, "kinetic_energy": "O 97%"}, {"frequency_cm-1": 552, "symmetry": "A", "relative_intensity": 7, "raman_active": true, "kinetic_energy": "O 97%"}, {"frequency_cm-1": 558, "symmetry": "A", "relative_intensity": 10, "raman_active": true, "kinetic_energy": "O 98%"}, {"frequency_cm-1": 561, "symmetry": "A", "relative_intensity": 0, "raman_active": true, "kinetic_energy": "O 98%"}, {"frequency_cm-1": 565, "symmetry": "A", "relative_intensity": 0, "raman_active": true, "kinetic_energy": "O 99%"}, {"frequency_cm-1": 571, "symmetry": "A", "relative_intensity": 16, "raman_active": true, "kinetic_energy": "O 98%"}, {"frequency_cm-1": 572, "symmetry": "A", "relative_intensity": 4, "raman_active": true, "kinetic_energy": "O 97%"}, {"frequency_cm-1": 582, "symmetry": "A", "relative_intensity": 17, "raman_active": true, "kinetic_energy": "O 88%"}, {"frequency_cm-1": 586, "symmetry": "A", "relative_intensity": 0, "raman_active": true, "kinetic_energy": "O 96%"}, {"frequency_cm-1": 594, "symmetry": "A", "relative_intensity": 3, "raman_active": true, "kinetic_energy": "O 97%"}, {"frequency_cm-1": 611, "symmetry": "A", "relative_intensity": 0, "raman_active": true, "kinetic_energy": "O 97%"}, {"frequency_cm-1": 615, "symmetry": "A", "relative_intensity": 1, "raman_active": true, "kinetic_energy": "O 98%"}, {"frequency_cm-1": 623, "symmetry": "A", "relative_intensity": 0, "raman_active": true, "kinetic_energy": "O 98%"}, {"frequency_cm-1": 634, "symmetry": "A", "relative_intensity": 0, "raman_active": true, "kinetic_energy": "O 97%"}, {"frequency_cm-1": 636, "symmetry": "A", "relative_intensity": 0, "raman_active": true, "kinetic_energy": "O 90%"}, {"frequency_cm-1": 645, "symmetry": "A", "relative_intensity": 0, "raman_active": true, "kinetic_energy": "O 95%"}, {"frequency_cm-1": 648, "symmetry": "A", "relative_intensity": 0, "raman_active": true, "kinetic_energy": "O 96%"}, {"frequency_cm-1": 652, "symmetry": "A", "relative_intensity": 1, "raman_active": true, "kinetic_energy": "O 94%"}, {"frequency_cm-1": 664, "symmetry": "A", "relative_intensity": 0, "raman_active": true, "kinetic_energy": "O 88%"}, {"frequency_cm-1": 664, "symmetry": "A", "relative_intensity": 0, "raman_active": true, "kinetic_energy": "O 96%"}, {"frequency_cm-1": 673, "symmetry": "A", "relative_intensity": 1, "raman_active": true, "kinetic_energy": "O 88%"}, {"frequency_cm-1": 712, "symmetry": "A", "relative_intensity": 52, "raman_active": true, "kinetic_energy": "O 99%"}, {"frequency_cm-1": 729, "symmetry": "A", "relative_intensity": 3, "raman_active": true, "kinetic_energy": "O 98%"}, {"frequency_cm-1": 741, "symmetry": "A", "relative_intensity": 0, "raman_active": true, "kinetic_energy": "O 96%"}, {"frequency_cm-1": 756, "symmetry": "A", "relative_intensity": 1, "raman_active": true, "kinetic_energy": "O 98%"}, {"frequency_cm-1": 765, "symmetry": "A", "relative_intensity": 1, "raman_active": true, "kinetic_energy": "O 97%"}, {"frequency_cm-1": 770, "symmetry": "A", "relative_intensity": 0, "raman_active": true, "kinetic_energy": "O 96%"}, {"frequency_cm-1": 780, "symmetry": "A", "relative_intensity": 1, "raman_active": true, "kinetic_energy": "O 92%"}, {"frequency_cm-1": 797, "symmetry": "A", "relative_intensity": 0, "raman_active": true, "kinetic_energy": "O 89%"}]}, "structure": {"cell": {"a": 5.176, "b": 10.287, "c": 10.709, "alpha": 98.96, "beta": 90.37, "gamma": 90.63}, "sites": [["Zr", "1a", 0, 0, 0], ["Zr", "1a", 0.0085, 0.0003, 0.5019], ["Zr", "1a", -0.002, 0.5074, 0.0067], ["Zr", "1a", 0.4194, 0.997, 0.7527], ["Zr", "1a", 0.4226, 0.5014, 0.254], ["Zr", "1a", 0.4222, 0.0012, 0.2502], ["Zr", "1a", 0.4922, 0.7256, 0.0388], ["Zr", "1a", 0.5141, 0.223, 0.5391], ["Zr", "1a", 0.5067, 0.7232, 0.5465], ["Zr", "1a", 0.5066, 0.2296, 0.0397], ["Zr", "1a", 0.914, 0.7165, 0.7937], ["Zr", "1a", 0.9181, 0.7271, 0.2932], ["Zr", "1a", 0.9265, 0.225, 0.7896], ["Zr", "1a", 0.9265, 0.2259, 0.2897], ["Zr", "1a", 1.0089, 0.5026, 0.5065], ["V", "1a", 0.4219, 0.4804, 0.7384], ["O", "1a", 0.1376, 0.8944, 0.8248], ["O", "1a", 0.1421, 0.8961, 0.3256], ["O", "1a", 0.1501, 0.3947, 0.3271], ["O", "1a", 0.1781, 0.4075, 0.8179], ["O", "1a", 0.2149, 0.14, 0.6591], ["O", "1a", 0.2068, 0.6373, 0.1666], ["O", "1a", 0.2091, 0.1404, 0.1577], ["O", "1a", 0.22, 0.6283, 0.6684], ["O", "1a", 0.1743, 0.6532, 0.9271], ["O", "1a", 0.2181, 0.1406, 0.9074], ["O", "1a", 0.2177, 0.6392, 0.4149], ["O", "1a", 0.2247, 0.1386, 0.4082], ["O", "1a", 0.2849, 0.3978, 0.0721], ["O", "1a", 0.284, 0.8942, 0.5755], ["O", "1a", 0.2768, 0.897, 0.0758], ["O", "1a", 0.304, 0.3962, 0.5751], ["O", "1a", 0.6594, 0.3396, 0.7161], ["O", "1a", 0.6399, 0.8323, 0.2186], ["O", "1a", 0.6502, 0.3342, 0.2162], ["O", "1a", 0.6449, 0.8319, 0.7193], ["O", "1a", 0.6702, 0.5839, 0.879], ["O", "1a", 0.7074, 0.0919, 0.882], ["O", "1a", 0.7087, 0.5877, 0.3862], ["O", "1a", 0.712, 0.0883, 0.3835], ["O", "1a", 0.7261, 0.092, 0.6354], ["O", "1a", 0.7248, 0.5863, 0.6343], ["O", "1a", 0.7179, 0.0906, 0.1324], ["O", "1a", 0.7175, 0.5912, 0.1341], ["O", "1a", 0.7821, 0.8321, 0.4701], ["O", "1a", 0.7671, 0.8337, 0.9665], ["O", "1a", 0.7946, 0.3299, 0.4688], ["O", "1a", 0.7941, 0.3325, 0.9624]], "relaxed_in": "r²SCAN+U (U = 1 eV on V)", "starting_structure": "a calculated one from the Materials Project"}, "ground_state": {"method": "r²SCAN+U", "program": "dft", "energy_above_hull_meV_per_atom": 17, "magnetic_order": "ferromagnetic", "kind_of_order_is_decided_in_this_method": false}, "notes_on_the_results": {"notes": ["The second strongest line, at 349 cm⁻¹, is 100% as strong as the strongest, so a small error could make them change places.", "The Born charges, as means over directions and each element's atoms, are 5.32 for Zr, 4.73 for V and −2.64 for O. A line's dipole needn't follow from the mean Born charges, since their principal values run from 4.30 to 6.15 for Zr and from −4.59 to −1.01 for O.", "The remaining notes are on the crystal's structure and ground state.", "The magnetic order is undecided, since the lowest states are too close to rank with confidence."]}, "run_times": {"this_property": ["r²SCAN+U finite-difference Γ-point phonons with their ground state (48 atoms, 36 k-points, spin-polarised): 5.5 h on 16 vCPUs (AMD EPYC).", "r²SCAN+U single point with Berry-phase polarisation, 77 runs (48 atoms, 54 k-points, spin-polarised): 51 to 59 s each on one H100 GPU, summing to 69 min.", "r²SCAN+U single point with Berry-phase polarisation, 212 runs (48 atoms, 54 k-points, spin-polarised): 4.8 to 25 min each on 16 vCPUs, summing to 38 h.", "HSE06 single point (48 atoms, 8 k-points, spin-polarised): 22 min on 16 vCPUs (AMD EPYC).", "HSE06 DFPT permittivity and Born charges with their ground state (48 atoms, 8 k-points, spin-polarised): 43 min on 32 vCPUs (AMD EPYC).", "Together these used 718 vCPU-hours and 69 min of an H100."]}}